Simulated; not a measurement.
{"formula": "HfPtSi", "space_group": "Pnma", "property": "optical response and colour of a metal", "method": {"name": "r²SCAN", "program": "dft", "known_error": "In our tests on 21 metals, its reflectance near 633 nm missed the measured one by 4 percentage points in the median, but by 19 to 28 in copper, TiN and AuAl₂, and in an earlier test by 38 in VN."}, "notes": ["The spectrum is that of independent particles, without local fields or spin–orbit coupling. The free electrons' damping isn't calculated, but taken as 0.1 eV. The transitions between bands are smeared by 0.1 eV, and their lifetimes, which would smooth peaks and dips, are left out.", "A reflectance is a flat surface's at normal incidence, and the colour is that of its mirror reflection in daylight. They and ε are means over polarisations. The film is free-standing and has that mean ε, and the sunlight is AM1.5G. The sphere is far smaller than the wavelength, and a value for a range is a mean over photon energy."], "caution": "Some of these results are doubtful; see the notes after them.", "values": {"unscreened_plasma_energy_of_free_electrons_eV": null, "polarisation_of_plasmon_and_onset": "none, as they are those of the mean ε", "lowest_plasmon_eV": null, "interband_onset_eV": null, "reflectance_percent": {"450 nm": 47, "550 nm": 52, "633 nm": 53, "650 nm": 52}, "permittivity_at_633_nm": {"ε1": 11, "ε2": 23}, "interband_ε2": {"0.5 eV": 25, "0.75 eV": 19, "1 eV": 19, "1.25 eV": 23, "1.5 eV": 29, "2 eV": 23, "3 eV": 15, "5 eV": 11}, "colour_CIELAB": {"L*": 77, "a*": 1, "b*": 5, "C*": 6}, "sunlight_absorbed_by_an_opaque_piece_percent": 49, "daylight_through_a_10_nm_film_percent": 21, "width_of_hyperbolic_range_eV": 0.0, "absorption_of_a_small_sphere_in_water_um2_per_um3": {"400 to 700 nm": 12, "700 to 1350 nm": 2.9}, "mean_interband_ε2_from_800_to_2500_nm": 22}, "structure": {"cell": {"a": 6.565, "b": 3.887, "c": 7.524}, "sites": [["Hf", "4c", 0.0251, 0.25, 0.177], ["Pt", "4c", 0.145, 0.25, 0.5656], ["Si", "4c", 0.2611, 0.25, 0.8776]], "relaxed_in": "r²SCAN", "starting_structure": "a measured one from the Crystallography Open Database"}, "ground_state": {"method": "r²SCAN", "program": "dft", "energy_above_hull_meV_per_atom": 0, "magnetic_order": "none"}, "notes_on_the_results": {"notes": ["In this method it is a semimetal, whose few free carriers depend on how the Fermi level is smeared. Their plasma energy comes out about 1.1 eV (1.0 along a, 1.4 along b and 1.1 along c), which is too rough to count as a value, and the plasmon gets none either.", "Up to 8 eV, the mean ε₂ of the transitions between bands has a local peak of 29 at 1.5 eV. It is already over 1 at 0.3 eV, the lowest energy that is looked at, so no onset is given.", "At 633 nm, depending on the polarisation, it reflects 57% along a, 50% along b and 51% along c, a contrast of 6 points by the unrounded values.", "The absorption of a small sphere of it in water has no strong, clear peak between 0.5 and 5 eV, but rises to 41 μm² per μm³ by 5 eV. The sphere's plasmon needs ε₁ near −3.5 and a small ε₂.", "From 2.02 eV to 2.37 eV, ε₁ is negative for one polarisation and positive for another, and that is the widest of several such stretches. But to count as hyperbolic it has to be larger in size than ε₂ in both, and no such range is 0.05 eV wide. Within that stretch it comes nearest at 2.20 eV, where ε is −4.0 + 17i along a, 4.4 + 22i along b and 15 + 25i along c."]}, "run_times": {"this_property": ["r²SCAN single point with independent-particle optics (12 atoms, 320 k-points, 98 empty bands): 69 min on 4 vCPUs (AMD EPYC)."]}}